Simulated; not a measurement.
{"property": "XPS core-level shifts at a defect", "host": "zinc-blende InP", "formula": "InP", "space_group": "F-43m", "defect": "C on a site of P next to Se on a site of P", "symbol": "C_P–Se_P(0)", "charge": 0, "series": ["Core-level shifts of C in zinc-blende InP", "Core-level shifts of Se in zinc-blende InP", "Core-level shifts of the host's atoms around a guest on a site of P next to Se on a site of P in zinc-blende InP"], "method": "Every value is calculated by DFT, and not measured, in the plane-wave PAW program VASP 6.6.1. The cell has 216 sites, on a lattice from r²SCAN in our DFT code, with one mean-value k-point, a cutoff of 410 eV and the PAW files C, In, P_GW and Se_GW. The In that gets a hole has In_d instead, whose d shell is in the valence, both with the hole and without, but not in the relaxation or the table of atoms. The start is the lowest state of this charge in an earlier search of many sites, shapes and spins, in r²SCAN and HSE06. Its relaxation is in the meta-GGA r²SCAN, as a closed shell. That state's bonds, charges and core levels are used to choose at most three atoms, within 5.5 Å of the defect. On that structure, r²SCAN, the screened hybrid HSE06 and the GGA PBEsol give each one's binding energy as the difference of two total energies (ΔSCF), without and with a whole core hole. Its electron leaves the cell, the valence electrons relax, and the atoms and the other core electrons are held. The hole has no spin, and there is no spin–orbit coupling. Such an energy holds a constant of the PAW file, so only its shift is given, from a reference in the same supercell. Our own code aligns each cell with the perfect one by its far atoms' core levels, and takes out the potential of a charged defect's images, as Kumagai and Oba's point charges (Phys. Rev. B 89, 195205) in the crystal's calculated static permittivity. Bader charges are from critic2, with the smooth valence density summed in the whole density's basins, so they can differ from all-electron ones. The warm-ups start from neutral atoms' density, which in a charged cell draws a harmless warning from VASP's mixer (BRMIX).", "definitions": "A positive shift is to a higher binding energy. It's that between two peaks of one sample, with one Fermi level, in the limit of few defects. A defect that moves the Fermi level also moves all the peaks together, which isn't counted. A charged defect's own potential is counted, with no screening by free carriers or by a nearby defect of the other sign. The initial-state part is from the Kohn–Sham core level in the ground state, and the screening part is the rest, which is negative where the electrons screen the hole better than at the reference. The final state is the one that an SCF with a closed shell reached, and there are no satellites, widths or intensities. Few atoms lie beside a dilute defect, so a shift doesn't show that its peak could be seen. A small v is a vacancy.", "lab_check": "This method missed its lab check, whose mark was a mean miss of 25%. On 36 shifts of a host's atom with one or two known bonds changed, r²SCAN's mean miss was 0.63 eV, or 56% of the measured shifts' mean size (59% in HSE06 and 52% in PBEsol). Of the 34 that were measured at 0.3 eV or more, it gave 33 the right sign and 1 almost no shift, but it gave the smaller shift of Si–H in silicon the wrong sign. All are lines of O, C, Si, Ge or As, so no metal's line was checked, and none was measured at a lone defect in a bulk crystal. They are of the same bond at a surface, at an interface or in a film, where its strain, screening and charge differ. Our shift was too large in 13 of the 14 where our defect was charged (mostly O–H), and too small in 15 of the 22 where it was neutral. On 6 shifts between two forms of a guest, mostly in heavily doped or implanted samples, r²SCAN's mean miss was 2.55 eV (89%), with every sign right. Most of that miss is from two shifts in SiO₂ between forms of opposite charge, which it made about 2.5 times too large.", "known_error": "In our tests in r²SCAN, a cell about twice as large moved 35 shifts at 16 charged defects by a mean 0.02 eV (1.5% of their mean size) and at most 0.08, and 12 shifts at 6 neutral ones by a mean 0.04 eV (6%) and at most 0.15, at a deep defect in silicon. A cutoff of 600 eV with harder PAW files for the light elements moved 20 shifts by a mean 0.01 eV (0.7%). Like atoms' core levels in the perfect cells differ by up to 0.04 eV, and mostly by under 0.01, so a shift of under 0.1 eV means little. Searching 61 defects again, with three times the random moves, found a lower state at 7 of their 183 stable charges (4%).", "notes": ["With one k-point, atoms that should be alike beside a deep defect in silicon can differ in their places and shifts, and the most shifted of them is the one given. This host's narrow gap probably gives it the same error."], "lines": [{"line": "C 1s", "atom": "C1", "which": "the defect's own C", "neighbours_in_r²SCAN": "4 In at 2.20 to 2.24 Å", "Bader_charge_in_r²SCAN_e": -1.15, "against": "the line of C_P(-1) in the same crystal", "shift_eV": {"r²SCAN": 0.3, "HSE06": 0.3, "PBEsol": 0.28}, "agreement_between_methods": "The three methods agree on the sign. They span 0.02 eV, or 7% of their mean size.", "parts_in_r²SCAN_eV": {"initial_state": 0.29, "screening": 0.01}, "alignment_and_images_included_in_r²SCAN_eV": 0.18, "reference_sites_in_r²SCAN": [{"neighbours": "4 In at 2.23 Å", "Bader_charge_e": -1.15}]}, {"line": "Se 3d", "atom": "Se2", "which": "the defect's own Se", "neighbours_in_r²SCAN": "4 In at 2.71 to 2.80 Å", "Bader_charge_in_r²SCAN_e": -0.78, "against": "the line of Se_P(+1) in the same crystal", "shift_eV": {"r²SCAN": -0.32, "HSE06": -0.33, "PBEsol": -0.3}, "agreement_between_methods": "The three methods agree on the sign. They span 0.03 eV, or 9% of their mean size.", "parts_in_r²SCAN_eV": {"initial_state": -0.31, "screening": -0.01}, "alignment_and_images_included_in_r²SCAN_eV": -0.2, "reference_sites_in_r²SCAN": [{"neighbours": "4 In at 2.72 to 2.73 Å", "Bader_charge_e": -0.77}]}, {"line": "In 3d", "atom": "In3", "which": "the In whose bonds the defect changes most, or one of several such, which is on or near a site of its own, 2.2 Å from the nearest part of the defect", "neighbours_in_r²SCAN": "1 C at 2.20 Å, 2 P at 2.58 Å and 1 Se at 2.80 Å", "Bader_charge_in_r²SCAN_e": 0.91, "against": "the line of In in the perfect crystal", "shift_eV": {"r²SCAN": 0.04, "HSE06": 0.04, "PBEsol": 0.03}, "agreement_between_methods": "The three methods agree that it's within 0.1 eV of zero. They span 0.01 eV.", "parts_in_r²SCAN_eV": {"initial_state": -0.02, "screening": 0.06}, "alignment_and_images_included_in_r²SCAN_eV": -0.02, "reference_sites_in_r²SCAN": [{"neighbours": "4 P at 2.56 Å", "Bader_charge_e": 0.82}]}], "structure_in_r²SCAN": {"shape": "One C lies on a 4-fold site of P, with 4 In at 2.20 to 2.24 Å. One Se lies on a 4-fold site of P, with 4 In at 2.71 to 2.80 Å. Those two atoms are 4.15 Å apart.", "largest_force_eV_per_Å": 0.02, "triplet_above_the_closed_shell_at_this_structure_and_k_point_eV": 1.66, "nearest_and_most_shifted_atoms": {"columns": "atom, x, y and z (Å from the defect's middle), Bader charge (e), and initial-state shift (eV; C 1s, In 3d, P 2p and Se 3d) from its own site in the perfect crystal, or for one of the defect's own atoms from its reference. The initial-state shifts of In are rough here, with the d shell frozen, which has moved them by up to 0.6 eV, or more than their size", "rows": ["C1 -0.010 1.469 -1.469 -1.15 +0.29", "Se2 0.010 -1.469 1.469 -0.78 -0.31", "In3 1.381 0.260 -0.260 +0.91 +0.07", "In4 -1.283 0.167 -2.753 +0.90 -0.23", "In5 -1.283 2.753 -0.167 +0.90 -0.23", "In6 1.282 2.764 -2.764 +0.89 -0.26", "In7 -1.576 0.057 3.050 +0.85 +0.33", "In8 -1.576 -3.050 -0.057 +0.85 +0.33", "In9 1.545 -3.054 3.054 +0.85 +0.40", "P10 -2.905 4.344 -1.428 -0.83 -0.11", "P11 -2.905 1.428 -4.344 -0.83 -0.11", "P12 0.004 4.356 -4.356 -0.83 -0.11", "P13 2.892 4.348 -1.469 -0.83 -0.11", "P14 2.892 1.469 -4.348 -0.83 -0.11", "P15 2.901 1.437 1.461 -0.83 -0.01", "P16 2.901 -1.461 -1.437 -0.83 -0.01", "P17 -0.022 -4.469 4.469 -0.82 +0.12"]}, "references": {"C_P(-1)": "One C lies on a 4-fold site of P, with 4 In at 2.23 Å.", "Se_P(+1)": "One Se lies on a 4-fold site of P, with 4 In at 2.72 to 2.73 Å."}, "primitive_cell_Å": ["2.9534 -2.9534 0.0000", "-2.9534 0.0000 -2.9533", "2.9534 2.9534 0.0000"], "supercell_matrix": [[-3, -6, -3], [-3, 0, 3], [-3, 0, -3]], "nearest_image_Å": 17.7}, "run_times": ["r²SCAN relaxation in VASP, with core levels and a triplet's single point, 3 runs (216 atoms): 1,293 to 1,576 s each on 16 vCPUs (AMD EPYC).", "r²SCAN relaxation of the perfect cell in VASP, with core levels (216 atoms): 463 s on 16 vCPUs (Intel Xeon).", "r²SCAN single point in VASP, and its Bader charges in critic2, 4 runs (216 atoms): 436 to 935 s each on 16 vCPUs (AMD EPYC, Intel Xeon).", "r²SCAN single points without a core hole and with each, in VASP, from a semilocal warm-up, 6 runs (216 atoms): 1,054 to 2,132 s each on 16 vCPUs (AMD EPYC, Intel Xeon).", "HSE06 single point without a core hole, in VASP, from a semilocal warm-up, 6 runs (216 atoms): 1,694 to 2,837 s each on 16 vCPUs (AMD EPYC, Intel Xeon).", "HSE06 single point with a core hole, in VASP, from a semilocal warm-up, 7 runs (216 atoms): 2,378 to 3,460 s each on 16 vCPUs (AMD EPYC, Intel Xeon).", "PBEsol single points without a core hole and with each, in VASP, from a semilocal warm-up, 6 runs (216 atoms): 497 to 1,014 s each on 16 vCPUs (AMD EPYC, Intel Xeon).", "PBEsol single point without a core hole, in VASP, from a semilocal warm-up (216 atoms): 196 s on 16 vCPUs (Intel Xeon)."]}